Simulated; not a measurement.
{"formula": "Sr2LaRh4Sb3", "space_group": "P-4m2", "property": "relaxed structure and formation energy", "method": {"name": "r²SCAN", "program": "dft", "known_error": "On compounds other than oxides and halides in our tests, it missed measured formation enthalpies by 0.06 eV per atom and volumes by 1.6% on average. Its competing phases and elements may have used any of our builds. Put on one zero, their energies agreed within 0.13 meV per atom in nine of ten, but about one magnetic run in fifty ended in another state."}, "notes": ["A learned potential took the relaxation's first steps, and DFT finished it. No distortion of lower symmetry was looked for, except any that an order of spins or orbitals brings, so the crystal may be unstable against one.", "The values with spin–orbit coupling rest on a further run, with no atom moved and the spins started along c. All the others leave it out.", "The hull is built from a list of measured and predicted phases of these elements, in the same method. Most of those were relaxed by a learned potential and then loosely by DFT, which in a few left the potential's cell as it was.", "In our tests the cohesive energies of 22 transition metals missed by 0.4 eV per atom on average, and a compound carries its elements' errors in proportion.", "The states at the Fermi level are averaged over about 0.1 eV.", "A label such as Rh1 counts that element's sites, in the structure's order.", "Our list of phases has no other structure of this formula, so none was compared."], "caution": "Some of these results are doubtful; see the notes after them.", "values": {"formation_energy_eV_per_atom": -0.841, "energy_above_hull_meV_per_atom": 36, "cohesive_energy_eV_per_atom": 4.53, "band_gap_eV": 0.0, "states_at_fermi_level_per_eV_per_atom": 0.48, "unenhanced_sommerfeld_coefficient_mJ_per_K2_per_mol_of_atoms": 1.12, "density_g_per_cm3": 7.79, "volume_Å3_per_atom": 23.26, "magnetic_order": "ferromagnetic", "kind_of_order_is_decided_in_this_method": false, "net_moment_μB_per_formula_unit": 0.53, "formation_energy_with_spin_orbit_eV_per_atom": -0.836, "band_gap_with_spin_orbit_eV": 0.0, "states_at_fermi_level_with_spin_orbit_per_eV_per_atom": 0.48, "dimensions_of_bonding": 3, "is_polar": false, "nearest_neighbours_Å": {"Rh–Sb": 2.59, "La–Rh": 2.78, "Sr–Rh": 3.41}, "neighbours": {"Sr": "8 Rh (4 at 3.41 and 4 at 3.55 Å), 7 Sb (4 at 3.45, 2 at 3.78 and 1 at 3.87 Å) and 2 La at 3.78 Å", "La": "4 Rh at 2.78 Å, 4 Sb at 3.25 Å and 4 Sr at 3.78 Å [distorted cuboctahedron]", "Rh1 and Rh2": "4 Sb at 2.67 Å, 4 Rh at 3.25 Å and 4 Sr at 3.41 Å", "Rh3": "3 Sb (1 at 2.59 and 2 at 2.78 Å), 2 La at 2.78 Å and 4 Sr at 3.55 Å", "Sb1": "4 Rh at 2.78 Å, 4 La at 3.25 Å and 4 Sr at 3.78 Å [distorted cuboctahedron]", "Sb2": "5 Rh (1 at 2.59 and 4 at 2.67 Å) and 4 Sr at 3.45 Å [1 more Sr at 3.87 Å]"}, "lowest_mixture_of_other_formulas": [{"formula": "SrRhSb", "space_group": "P2_1/c", "share_of_atoms": 0.42, "formation_energy_eV_per_atom": -0.875, "structure_is_from": "Alexandria"}, {"formula": "LaRh3Sb2", "space_group": "C2/m", "share_of_atoms": 0.36, "formation_energy_eV_per_atom": -0.821, "structure_is_from": "Alexandria"}, {"formula": "LaRh2", "space_group": "Fd-3m", "share_of_atoms": 0.12, "formation_energy_eV_per_atom": -0.731, "structure_is_from": "the Materials Project"}, {"formula": "Sr3Sb2", "space_group": "Pnma", "share_of_atoms": 0.1, "formation_energy_eV_per_atom": -1.26, "structure_is_by_analogy": true}], "energy_above_that_mixture_meV_per_atom": 36}, "structure": {"cell": {"a": 4.592, "c": 11.031}, "sites": [["Sr", "2g", 0, 0.5, 0.2719], ["La", "1a", 0, 0, 0], ["Rh", "1c", 0.5, 0.5, 0.5], ["Rh", "1d", 0, 0, 0.5], ["Rh", "2g", 0, 0.5, 0.8578], ["Sb", "1b", 0.5, 0.5, 0], ["Sb", "2g", 0, 0.5, 0.6231]], "relaxed_in": "r²SCAN", "before_relaxation": {"source": "a calculated one from the Alexandria database", "space_group": "P-4m2", "cell": {"a": 4.613, "c": 11.126}, "sites": [["Sr", "2g", 0, 0.5, 0.2723], ["La", "1a", 0, 0, 0], ["Rh", "1c", 0.5, 0.5, 0.5], ["Rh", "1d", 0, 0, 0.5], ["Rh", "2g", 0, 0.5, 0.8568], ["Sb", "1b", 0.5, 0.5, 0], ["Sb", "2g", 0, 0.5, 0.6227]]}}, "notes_on_the_results": {"notes": ["The formation energy is relative to fcc Sr (ferromagnetic in r²SCAN, unlike the real metal; the moments lower that metal by about 8 meV per Sr atom), double hcp La, fcc Rh and rhombohedral Sb.", "The magnetic order is undecided, since the lowest states are too close to rank with confidence. DFT often gives a metal weak moments that the real one lacks, so this one's may not be real."]}, "run_times": {"relaxation_and_ground_state": ["The learned potential PET-MAD, first guess at the structure, which DFT may not use (10 atoms): 15 s on 4 vCPUs (AMD EPYC).", "r²SCAN single point, 6 runs: from 21 s (10 atoms, 128 k-points, light settings) to 2.1 min (20 atoms, 64 k-points, spin-polarised, light settings) on 4 vCPUs (Intel Xeon), summing to 5.8 min.", "r²SCAN single point, 6 runs (spin-polarised): from 22 s (10 atoms, 384 k-points) to 45 s (40 atoms, 36 k-points, light settings) on 16 vCPUs (AMD EPYC), summing to 2.9 min.", "r²SCAN relaxation (10 atoms, 192 k-points, spin-polarised, 5 steps): 25 s on 16 vCPUs (AMD EPYC).", "r²SCAN single point (10 atoms, 128 k-points, spin-polarised, light settings): 2.5 min on 4 vCPUs (Intel Xeon).", "r²SCAN single point, 4 runs (20 atoms, 64 k-points, spin-polarised, light settings): 86 s to 2.8 min each on 16 vCPUs (AMD EPYC), summing to 8.2 min.", "r²SCAN single point with band energies (10 atoms, 512 k-points, bands at 111 k-points, spin-polarised): 45 s on 16 vCPUs (AMD EPYC).", "r²SCAN single point with density of states (10 atoms, 147 k-points, 1,176-point k-mesh for the density of states, spin-polarised): 16 s on 16 vCPUs (AMD EPYC).", "r²SCAN+SOC single point with density of states (10 atoms, 147 k-points, 1,176-point k-mesh for the density of states): 67 s on 16 vCPUs (AMD EPYC).", "Together these used 4.2 vCPU-hours."]}}